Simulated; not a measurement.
{"material": "amorphous Hf₂Y₂O₇ on GaN", "family": "amorphous insulators on GaN and silicon carbide", "design": {"channel": "GaN", "host": "Y", "guest": "Hf", "share": 0.5, "nitrogen": 0}, "what": "one cell of amorphous Hf₂Y₂O₇", "formula": "Hf18Y18O63", "method": "Quenched from the melt with the learned potential PET-MAD, which also gave the vibrations, and relaxed with its cell in r²SCAN (our DFT code). The gap with vibrations is from one snapshot, so its difference from the gap at rest is noisy. A gap is at Γ. It passes over one filled level for every 20 anions, and up to as many empty ones that are spread over fewer than ten atoms. The optical permittivity is from r²SCAN in VASP.", "check_against_measurements": {"summary": "Barriers for holes were compared with 18 photoemission values from three groups, mostly of simple oxides on GaN. A change of insulator within one group's values was 0.63 eV off, against 1.03 eV for predicting no change, but among the metal oxides alone it was hardly better than predicting no change. Barriers for electrons failed the same check (1.6 eV off, no better than no change), and oxynitrides, the interface's own dipole and the other properties are unchecked.", "properties": {"barrier for holes": {"bar": "missed, with an error in a change of 0.63 eV, where 0.5 was allowed and predicting no change gives 1.03", "least_change_taken_as_resolved": "0.65 eV"}}, "failed": {"barrier for electrons": "an error in a change of 1.63 eV, against a bar of 0.50 and 1.60 for predicting no change"}}, "known_limit": "Against 12 measured cases on GaN and SiC, ten of this method's conduction edges were within about 0.8 eV, as often high as low. MgO's was about 3 eV too low, and that of an oxide of Al and Ti 1.5 eV too high. So a change in the barrier for electrons between insulators was no better than predicting none.", "caveats": ["By our own rule, a cell is partly crystallised if its cations' strongest Bragg peak is over half a perfect crystal's. Glassy ones have 0.15 to 0.4 of it, and some lie between.", "The hybrid's gaps of these glasses can miss those of real films by about 2 eV either way. Silica's is 9.9 eV against a measured 8.9 (Afanas'ev and Stesmans, 2000), and MgO's barriers on GaN are 2.3 eV for holes and 0.1 for electrons, against a measured 1.2 and 2.8 (Supardan and colleagues, 2019)."], "quench_ps": 13.8, "partly_crystallised": false, "density_g_cm3": 7.058, "optical_permittivity_zz": 3.977, "gap_ev": {"r2scan": 4.405, "hse06": 5.434, "dielectric_dependent_pbe0": 6.195, "dielectric_dependent_pbe0_with_vibrations": 5.75}, "cations": {"Hf": {"anions_around": 6.056, "median_bond_angstrom": 2.078}, "Y": {"anions_around": 6.778, "median_bond_angstrom": 2.31}}, "largest_force_left_ev_angstrom": 0.034, "structure_from_learned_potential": {"lattice_angstrom": [[11.117, 0.0, 0.0], [0.0, 11.117, 0.0], [0.0, 0.0, 11.117]], "sites_fractional": [["Y", 0.8612, 0.5715, 0.1258], ["Y", 0.3655, 0.3711, 0.2401], ["O", 0.2188, 0.366, 0.0853], ["Hf", 0.8529, 0.1475, 0.6052], ["Hf", 0.5707, 0.5504, 0.3656], ["O", 0.184, 0.0623, 0.4558], ["Y", 0.7389, 0.0217, 0.8531], ["Hf", 0.6536, 0.9638, 0.3668], ["O", 0.5224, 0.2869, 0.6486], ["O", 0.1806, 0.7935, 0.7436], ["Y", 0.3513, 0.0257, 0.3416], ["O", 0.5107, 0.3807, 0.3756], ["O", 0.6612, 0.5199, 0.5216], ["Hf", 0.1099, 0.2254, 0.4125], ["O", 0.0721, 0.5643, 0.153], ["O", 0.1503, 0.3688, 0.8505], ["O", 0.9044, 0.5372, 0.3435], ["Y", 0.1099, 0.1926, 0.1214], ["O", 0.5478, 0.1169, 0.3108], ["O", 0.2654, 0.518, 0.321], ["Hf", 0.5678, 0.7739, 0.8541], ["Y", 0.7889, 0.8218, 0.637], ["O", 0.7382, 0.1413, 0.0149], ["O", 0.4773, 0.3102, 0.0873], ["O", 0.7702, 0.4506, 0.7658], ["O", 0.5151, 0.4273, 0.8779], ["O", 0.9479, 0.4767, 0.9519], ["O", 0.2539, 0.2026, 0.2876], ["Hf", 0.427, 0.1422, 0.7042], ["O", 0.3855, 0.8006, 0.9299], ["Y", 0.8582, 0.9426, 0.1334], ["O", 0.9428, 0.7453, 0.7565], ["Hf", 0.8324, 0.7239, 0.3629], ["O", 0.6139, 0.8926, 0.716], ["Hf", 0.861, 0.5995, 0.8322], ["Y", 0.5642, 0.1174, 0.0952], ["Y", 0.5998, 0.2385, 0.4732], ["Y", 0.3509, 0.3183, 0.9278], ["O", 0.0388, 0.8768, 0.5395], ["Hf", 0.0326, 0.9594, 0.3819], ["O", 0.7075, 0.0693, 0.5061], ["O", 0.6688, 0.9398, 0.1881], ["Y", 0.5014, 0.8066, 0.1337], ["Y", 0.8478, 0.4718, 0.5422], ["Hf", 0.13, 0.4981, 0.9899], ["Y", 0.0762, 0.6931, 0.6022], ["O", 0.9665, 0.1243, 0.4504], ["O", 0.2691, 0.227, 0.7155], ["O", 0.7845, 0.2942, 0.5162], ["O", 0.1176, 0.3889, 0.4888], ["O", 0.2958, 0.8094, 0.5216], ["O", 0.596, 0.9165, 0.9626], ["O", 0.1141, 0.6567, 0.4108], ["O", 0.8998, 0.931, 0.9442], ["O", 0.167, 0.9111, 0.9961], ["O", 0.4606, 0.1391, 0.8921], ["Y", 0.2126, 0.957, 0.6224], ["Hf", 0.2951, 0.6728, 0.8219], ["O", 0.4571, 0.6811, 0.7295], ["O", 0.1197, 0.6825, 0.9417], ["Y", 0.1397, 0.7743, 0.1363], ["O", 0.7017, 0.6745, 0.7638], ["O", 0.8794, 0.6776, 0.5298], ["O", 0.0937, 0.0112, 0.7778], ["O", 0.9359, 0.7626, 0.2059], ["O", 0.0436, 0.3174, 0.2723], ["O", 0.8481, 0.9128, 0.3546], ["O", 0.6782, 0.804, 0.4679], ["O", 0.3026, 0.5317, 0.9323], ["O", 0.4868, 0.8793, 0.3514], ["O", 0.8573, 0.9892, 0.6937], ["O", 0.9888, 0.2127, 0.9621], ["O", 0.4036, 0.9912, 0.1156], ["O", 0.1824, 0.8757, 0.3077], ["O", 0.4903, 0.5337, 0.1985], ["O", 0.2288, 0.1458, 0.9599], ["O", 0.015, 0.0399, 0.2078], ["Hf", 0.0847, 0.4966, 0.322], ["Hf", 0.0993, 0.1817, 0.8266], ["O", 0.4239, 0.0515, 0.5431], ["O", 0.7725, 0.1944, 0.764], ["O", 0.3534, 0.9781, 0.7619], ["O", 0.5723, 0.6621, 0.0015], ["Hf", 0.5638, 0.4853, 0.0416], ["O", 0.7017, 0.6445, 0.2678], ["Hf", 0.0448, 0.8584, 0.8641], ["Hf", 0.1354, 0.4088, 0.6734], ["Y", 0.4874, 0.8184, 0.5613], ["Hf", 0.3323, 0.9855, 0.9439], ["O", 0.0173, 0.246, 0.6727], ["O", 0.3239, 0.7327, 0.1936], ["O", 0.2305, 0.5592, 0.6822], ["O", 0.7293, 0.4313, 0.0629], ["Hf", 0.289, 0.703, 0.3686], ["O", 0.4501, 0.6508, 0.4432], ["O", 0.8274, 0.6844, 0.9804], ["Y", 0.815, 0.3081, 0.9196], ["Y", 0.586, 0.4862, 0.7072], ["O", 0.9926, 0.5138, 0.6797]]}, "structure_after_r2scan": {"lattice_angstrom": [[11.024, -0.105, -0.327], [-0.105, 11.149, 0.15], [-0.327, 0.15, 11.155]], "sites_fractional": [["Y", 0.8547, 0.5733, 0.1173], ["Y", 0.3545, 0.3757, 0.2406], ["O", 0.207, 0.3714, 0.0885], ["Hf", 0.8578, 0.1488, 0.606], ["Hf", 0.5648, 0.5485, 0.3607], ["O", 0.1814, 0.0644, 0.4642], ["Y", 0.7503, 0.0122, 0.8465], ["Hf", 0.6472, 0.9606, 0.369], ["O", 0.5406, 0.2963, 0.6529], ["O", 0.1915, 0.7878, 0.755], ["Y", 0.3493, 0.038, 0.3577], ["O", 0.5065, 0.378, 0.376], ["O", 0.6655, 0.5154, 0.5136], ["Hf", 0.106, 0.229, 0.4186], ["O", 0.0663, 0.5672, 0.1556], ["O", 0.1341, 0.3701, 0.856], ["O", 0.8991, 0.5362, 0.3351], ["Y", 0.1021, 0.1935, 0.1271], ["O", 0.546, 0.1175, 0.3095], ["O", 0.2642, 0.5211, 0.3271], ["Hf", 0.636, 0.7426, 0.8613], ["Y", 0.8168, 0.8324, 0.6174], ["O", 0.7329, 0.1265, 0.017], ["O", 0.4663, 0.3129, 0.0919], ["O", 0.7728, 0.4378, 0.7683], ["O", 0.5073, 0.4277, 0.8747], ["O", 0.9384, 0.4721, 0.9582], ["O", 0.2453, 0.2051, 0.2925], ["Hf", 0.4257, 0.1702, 0.7073], ["O", 0.3811, 0.817, 0.9282], ["Y", 0.8328, 0.9466, 0.1241], ["O", 0.9504, 0.744, 0.7477], ["Hf", 0.8256, 0.7199, 0.3531], ["O", 0.6487, 0.8776, 0.7212], ["Hf", 0.873, 0.5868, 0.8142], ["Y", 0.5561, 0.1261, 0.0981], ["Y", 0.5919, 0.2314, 0.4763], ["Y", 0.3365, 0.3251, 0.9293], ["O", 0.037, 0.8764, 0.5432], ["Hf", 0.029, 0.9633, 0.3822], ["O", 0.7128, 0.0558, 0.514], ["O", 0.647, 0.9367, 0.1928], ["Y", 0.4895, 0.8048, 0.1063], ["Y", 0.8521, 0.4699, 0.5313], ["Hf", 0.1213, 0.507, 0.9942], ["Y", 0.0855, 0.6903, 0.6035], ["O", 0.9626, 0.1251, 0.4468], ["O", 0.275, 0.2641, 0.7207], ["O", 0.7847, 0.2905, 0.5129], ["O", 0.1069, 0.3927, 0.4933], ["O", 0.305, 0.8015, 0.5379], ["O", 0.6504, 0.8814, 0.9686], ["O", 0.1154, 0.6583, 0.4113], ["O", 0.9086, 0.9216, 0.9493], ["O", 0.1678, 0.9095, 0.0024], ["O", 0.4509, 0.1532, 0.8962], ["Y", 0.22, 0.9502, 0.6265], ["Hf", 0.3253, 0.6772, 0.8229], ["O", 0.4839, 0.6728, 0.7407], ["O", 0.0772, 0.6885, 0.9536], ["Y", 0.1247, 0.7837, 0.1418], ["O", 0.7231, 0.6584, 0.7214], ["O", 0.89, 0.6757, 0.5181], ["O", 0.134, 0.0142, 0.794], ["O", 0.9148, 0.7606, 0.1931], ["O", 0.0397, 0.3192, 0.2739], ["O", 0.846, 0.909, 0.3522], ["O", 0.6817, 0.793, 0.4595], ["O", 0.292, 0.5448, 0.9391], ["O", 0.4788, 0.894, 0.3909], ["O", 0.8914, 0.9932, 0.7071], ["O", 0.9749, 0.2033, 0.9608], ["O", 0.4099, 0.9924, 0.0911], ["O", 0.1788, 0.8799, 0.3181], ["O", 0.4779, 0.5317, 0.1926], ["O", 0.2204, 0.1564, 0.9682], ["O", 0.0054, 0.0361, 0.2058], ["Hf", 0.0822, 0.4994, 0.3251], ["Hf", 0.0854, 0.1821, 0.834], ["O", 0.4224, 0.11, 0.5358], ["O", 0.7767, 0.1882, 0.7604], ["O", 0.373, 0.9946, 0.7498], ["O", 0.5455, 0.6524, 0.9903], ["Hf", 0.5548, 0.4781, 0.0432], ["O", 0.6914, 0.6378, 0.2568], ["Hf", 0.0462, 0.858, 0.8628], ["Hf", 0.1457, 0.4089, 0.6776], ["Y", 0.5087, 0.7956, 0.5724], ["Hf", 0.3187, 0.9939, 0.9275], ["O", 0.0227, 0.2411, 0.6667], ["O", 0.3185, 0.7441, 0.2011], ["O", 0.2415, 0.5588, 0.6856], ["O", 0.722, 0.4241, 0.0668], ["Hf", 0.2899, 0.7094, 0.3746], ["O", 0.4538, 0.6473, 0.4452], ["O", 0.7883, 0.6649, 0.948], ["Y", 0.8023, 0.3025, 0.9228], ["Y", 0.5905, 0.4831, 0.701], ["O", 0.9958, 0.5132, 0.6822]]}, "run_times": ["r²SCAN and HSE06 on the channel's crystal in our DFT code (4 atoms): 11 s on 16 vCPUs (Intel Xeon).", "melt, quench and vibrations of the glass with PET-MAD, 6 runs (99 atoms): 831 to 927 s each on 4 vCPUs (Intel Xeon).", "r²SCAN relaxation of the glass in our DFT code, 6 runs (99 atoms): 112 to 301 s each on 16 vCPUs (AMD EPYC, Intel Xeon).", "levels of the glass in our DFT code, once with HSE06 and twice with dielectric-dependent PBE0, 6 runs (99 atoms): 342 to 863 s each on 16 vCPUs (AMD EPYC, Intel Xeon).", "melt and quench of the insulator on the channel with PET-MAD, 10 runs (276 atoms): 702 to 2,111 s each on 16 vCPUs (AMD EPYC, Intel Xeon).", "r²SCAN relaxation of the stack in our DFT code, 10 runs (366 atoms): 474 to 1,576 s each on 16 vCPUs (AMD EPYC, Intel Xeon)."]}